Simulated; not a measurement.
{"formula": "Cs3MnBr5", "space_group": "I4/mcm", "property": "lattice thermal conductivity", "of": {"temperature_K": 300}, "method": {"name": "the phonons' Boltzmann equation with three-phonon, four-phonon and isotope scattering but none by spins, and wave-like tunnelling between branches, on forces from r²SCAN+U+rVV10", "program": "The DFT code, phono3py 4.13 and FourPhonon 1.3, with our own scripts for the force constants", "known_error": "In our tests near 300 K, some in PBEsol, crystals that were too anharmonic for this method or had imaginary modes came out at 0.3 to 4 times the measured value."}, "notes": ["The forces are those of the ferromagnetic state that was calculated, at 0 K. Heat that the spins carry is left out, and so is their scattering of phonons. That scattering would lower the lattice's part, above all where the spins are disordered. In our test at 300 K, MnF₂, MnO and MnTe, and NiO and Fe₂O₃ with a U, came out at 0.7 to 1.4 times their measured conductivities, but Cr₂O₃ at 3.4 times.", "An element's sites are numbered in the order in which the structure lists them.", "Wavevectors q are in the reciprocal axes of the conventional cell.", "The remaining notes are on the crystal's structure and ground state.", "In our tests on five chlorides and bromides, the gap in r²SCAN with a U was up to 1.5 eV too narrow.", "r²SCAN+U+rVV10 can choose the wrong magnetic order, or give one to a crystal that really has none."], "caution": "Some of these results are doubtful; see the notes after them.", "values": {"conductivity_W_per_m_K": null}, "structure": {"cell": {"a": 9.447, "c": 15.492}, "sites": [["Cs", "4a", 0, 0, 0.25], ["Cs", "8h", 0.1553, 0.6553, 0], ["Mn", "4b", 0, 0.5, 0.25], ["Br", "4c", 0, 0, 0], ["Br", "16l", 0.15, 0.65, 0.3462]], "relaxed_in": "r²SCAN+U+rVV10 (U = 1.7 eV on Mn)", "starting_structure": "a calculated one from the Materials Project"}, "ground_state": {"method": "r²SCAN+U+rVV10", "program": "dft", "energy_above_hull_meV_per_atom": 13, "magnetic_order": "ferromagnetic", "kind_of_order_is_decided_in_this_method": false}, "notes_on_the_results": {"notes": ["The conductivity isn't settled, since in displacements as large as thermal motion's at 300 K the cubic forces are 30.9% of the harmonic ones, and we trust force constants of the lattice at rest only up to 30%. The fitted force constants give no imaginary phonon.", "Its phonons' widths are on average 8.4% of their frequencies, where we trust this perturbation theory only up to 8%. Without four-phonon scattering, whose calculated rates are unsure once they are so high, the mean width would be 4.6%. The solution itself came to 0.31 W/(m K), as a mean over directions. That and the figures below may be far off, and count as no values. In our tests, crystals that were too anharmonic mostly came out at 0.4 to 0.9 times their measured conductivities, but CuI at 4 times. The force constants were fitted to the forces in 66 randomly displaced supercells, with Born charges found by perturbation theory with PBEsol+U, on the crystal as relaxed in that, with a U of 3.9 eV on Mn.", "By direction, the solution came to 0.30 W/(m K) in the plane of a and b, and 0.34 along c.", "The heat capacity is 1.06 MJ/(m³ K). In displacements as large as classical thermal motion's, the cubic forces are 31% of the harmonic ones. The strongest bonds set that figure, which says little of a loosely held atom. Over all the modes, most of which carry little heat, the phonons' widths are on average 8.4% of their frequencies, and would be 4.6% without four-phonon scattering. Four-phonon collisions make 24% of the scattering of those that carry the heat.", "Half of the heat is carried by phonons below 22 cm⁻¹, and nine tenths below 65, in a spectrum that reaches 250 and whose widest gap runs from 102 to 171. Half is carried by free paths of over 4.6 nm, in modes that hold 1.2% of the heat capacity. Half is carried by phonons that are faster than 1.3 km/s, and half by those that live longer than 3.0 ps. These medians follow whichever modes still carry the heat, so more scattering can raise them.", "By frequency, in steps of 10 cm⁻¹ from zero, the shares of the heat are 13, 30, 25, 10, 5, 4, 5, 3 and 1%, with 4% above 90. By branch, counted from the lowest at each wavevector, the first 6 carry 20, 25, 19, 6, 3 and 2%, and the other 48 together 25%.", "These are the 8 modes with the largest shares of the heat on this mesh of 490 wavevectors, each with its number of equivalent wavevectors, its frequency, speed and lifetime, and their joint share: branch 3 at q = (1/7, 0, 0), ×4, 11 cm⁻¹, 2.2 km/s, 13 ps, 3.7%; branch 3 at q = (1/7, 0, 1/5), ×8, 17 cm⁻¹, 2.5 km/s, 6.6 ps, 3.6%; branch 2 at q = (1/7, 0, 0), ×4, 8 cm⁻¹, 1.6 km/s, 21 ps, 3.2%; branch 1 at q = (1/7, 0, 0), ×4, 7 cm⁻¹, 1.4 km/s, 25 ps, 2.9%; branch 2 at q = (1/7, 0, 1/5), ×8, 10 cm⁻¹, 1.5 km/s, 14 ps, 2.8%; branch 3 at q = (1/7, 1/7, 1/5), ×8, 21 cm⁻¹, 2.4 km/s, 4.0 ps, 1.9%; branch 3 at q = (1/7, 1/7, 0), ×4, 17 cm⁻¹, 2.3 km/s, 7.1 ps, 1.7%; branch 3 at q = (0, 0, 1/5), ×2, 10 cm⁻¹, 2.3 km/s, 14 ps, 1.6%. The modes nearest Γ also stand for the longer waves that the mesh misses, so their shares, and those of the lowest frequencies, depend on the mesh. The four-phonon rates are sampled at random, so the lifetime and share of a mode that is scattered mostly that way can be far off.", "It would be 28% higher without four-phonon scattering, the same with one isotope of each element, and the same by relaxation times. Tunnelling between modes gives 45% of it, or 0.14 W/(m K), which is left out of the shares of the heat above. Our own correction for the longest sound waves, which phono3py's mesh samples poorly, gives 7% of the conductivity. In grains of 100 nm, whose walls scatter every phonon, it is 0.29 W/(m K), or 94% as much. That includes 0.14 W/(m K) of tunnelling, which was calculated again with the walls' scattering added to the modes' widths. Of the heat in those grains, tunnelling aside, half is carried below 25 cm⁻¹ and nine tenths below 67, and the lowest three branches carry 61%. With tunnelling, the conductivity within such a grain is 0.28 W/(m K) along a, 0.28 along b and 0.32 along c. Tunnelling isn't calculated again for the mean values without four-phonon scattering and with one isotope of each element, but is held at 0.14 W/(m K).", "By the fitted force constants, the lowest optical mode at Γ is 24 cm⁻¹, with 51% of its kinetic energy on Br (51% on Br2), 36% on Cs (35% on Cs2) and 13% on Mn; and the lowest mode of the waves that double the cell, at q = (1/2, 1/2, 0), is 18 cm⁻¹, with 59% of its kinetic energy on Br (47% on Br2 and 13% on Br1), 30% on Cs (30% on Cs2) and 11% on Mn. Under 40 cm⁻¹ the fit can be off by tens of cm⁻¹, and can hide a weak instability. A mode can be low because its atoms are heavy, so these shares needn't show which atom is held most loosely.", "At 300 K its phonons are strongly damped. Heat then also shifts their frequencies, which is left out, and can change the value by a third or more.", "A separate calculation of its harmonic spectrum, by frozen waves, found no imaginary mode at its own wavevectors.", "The remaining notes are on the crystal's structure and ground state.", "The magnetic order is undecided, since the lowest states are too close to rank with confidence.", "The gap depends on the order: in r²SCAN+U+rVV10 and on the same k-points, another state, with opposed spins and no net moment, has a gap that is 0.19 eV wider."]}, "run_times": {"this_property": ["Drawing of randomly displaced supercells: 2 s on 4 vCPUs (AMD EPYC).", "r²SCAN+U+rVV10 single point, 70 runs (spin-polarised): from 15 s (54 atoms, 2 k-points) to 60 s (90 atoms, 4 k-points) on 16 vCPUs (AMD EPYC), summing to 34 min.", "PBEsol+U single point (18 atoms, 16 k-points, spin-polarised): 14 s on 4 vCPUs (AMD EPYC).", "PBEsol+U relaxation (18 atoms, 16 k-points, spin-polarised, 5 steps): 33 s on 4 vCPUs (AMD EPYC).", "PBEsol+U relaxation (18 atoms, 75 k-points, spin-polarised, 2 steps): 14 s on 16 vCPUs (AMD EPYC).", "PBEsol+U single point with band energies, 2 runs (18 atoms, 75 k-points, spin-polarised): 13 s (bands at 3 k-points) and 25 s (bands at 33 k-points) on 16 vCPUs (AMD EPYC).", "PBEsol+U DFPT permittivity and Born charges with their ground state (18 atoms, 16 k-points, further k-points of its own for the field's response, spin-polarised): 53 s on 16 vCPUs (AMD EPYC).", "phono3py and FourPhonon, phonon Boltzmann transport with three-phonon scattering and randomly sampled four-phonon processes, after a fit of force constants to given forces (18 atoms, 490 three-phonon q-points): 3.7 min on 16 vCPUs (AMD EPYC).", "Together these used 10 vCPU-hours."]}}